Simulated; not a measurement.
{"formula": "Ba3Ir2H12", "space_group": "P-3m1", "property": "Seebeck coefficient against doping and temperature", "of": {"carriers": "holes"}, "method": {"name": "Boltzmann equation at a constant relaxation time, on r²SCAN's bands with spin–orbit coupling", "program": "The DFT code and BoltzTraP2 26.3.1", "known_error": "In our only tests with gaps over 1 eV in r²SCAN, on three oxides and TiCoSb, whose gaps reach 2.2 eV, it fell short of all 14 measured coefficients, typically by a third. Our checks add no k-points between the lines that a note describes, so a value can occasionally be off by several times what they show, above all where many bands cross near an edge, as in a supercell."}, "notes": ["Each mass is that of one parabolic band with as many holes and the same conductivity or Seebeck coefficient.", "The values without an axis are for grains of all orientations side by side.", "While one sign of carrier conducts, the coefficient depends on how the relaxation time changes with energy, and not on its length. The second set of values has scattering in proportion to the density of states, which in doped crystals missed measurements by more, nearly always falling short, and sometimes had the wrong sign.", "Doping only moves the Fermi level in the static crystal's bands, which is crude at 10²¹ per cm³. Phonon drag and polarons are left out, and whether the crystal can be so doped or so heated isn't calculated.", "The remaining notes are on the crystal's structure and ground state.", "The gap in r²SCAN is typically 20 to 30% too narrow, by our tests.", "With spin–orbit coupling a gap in r²SCAN is usually too narrow, so it needn't be nearer the real one than the gap without."], "caution": "Some of these results are doubtful; see the notes after them.", "structure": {"cell": {"a": 5.48, "c": 8.887}, "sites": [["Ba", "1a", 0, 0, 0], ["Ba", "2d", "1/3", "2/3", 0.3592], ["Ir", "2d", "1/3", "2/3", 0.7596], ["H", "6i", 0.1867, 0.8133, 0.6528], ["H", "6i", 0.4733, 0.5267, 0.8716]], "relaxed_in": "r²SCAN", "starting_structure": "a calculated one from the Materials Project"}, "values": {"net_doping_per_cm3": [1e+18, 1e+19, 1e+20, 1e+21], "seebeck_coefficient_microvolt_per_K": {"300 K": [773, 575, 378, 190], "600 K": [826, 628, 429, 229], "900 K": [838, 639, 441, 239]}, "seebeck_coefficient_with_scattering_by_density_of_states_microvolt_per_K": {"300 K": [702, 504, 306, 120], "600 K": [786, 588, 390, 192], "900 K": [815, 616, 418, 218]}, "seebeck_coefficient_by_axis_microvolt_per_K": {"a": {"300 K": [759, 560, 363, 171], "600 K": [812, 613, 414, 214], "900 K": [827, 629, 430, 228]}, "c": {"300 K": [802, 604, 407, 224], "600 K": [846, 648, 449, 249], "900 K": [851, 652, 454, 252]}}, "conductivity_over_relaxation_time_1e18_per_ohm_m_s": {"300 K": [0.0015, 0.015, 0.15, 1.3], "600 K": [0.00082, 0.0082, 0.081, 0.75], "900 K": [0.00056, 0.0056, 0.056, 0.52]}, "conductivity_over_relaxation_time_by_axis_1e18_per_ohm_m_s": {"a": {"300 K": [0.0015, 0.015, 0.15, 1.2], "600 K": [0.00071, 0.0071, 0.07, 0.64], "900 K": [0.00046, 0.0046, 0.046, 0.42]}, "c": {"300 K": [0.0016, 0.016, 0.15, 1.4], "600 K": [0.001, 0.01, 0.1, 0.98], "900 K": [0.00076, 0.0076, 0.076, 0.73]}}, "fermi_level_below_the_valence_band_top_eV": {"300 K": [-0.18, -0.12, -0.06, 0.01], "600 K": [-0.42, -0.3, -0.18, -0.05], "900 K": [-0.67, -0.49, -0.31, -0.12]}, "conductivity_mass_in_electron_masses": {"300 K": [18, 18, 19, 22], "600 K": [34, 35, 35, 37], "900 K": [50, 50, 51, 54]}, "seebeck_mass_in_electron_masses": {"300 K": [8.7, 8.7, 8.8, 8.8], "600 K": [6.6, 6.6, 6.5, 6.2], "900 K": [4.8, 4.8, 4.8, 4.5]}, "highest_power_factor_over_relaxation_time_1e10_W_per_m_K2_s": {"300 K": 4.7, "600 K": 4.0, "900 K": 3.0}, "doping_at_that_power_factor_per_cm3": {"300 K": 1e+21, "600 K": 1e+21, "900 K": 1e+21}, "seebeck_coefficient_at_that_power_factor_microvolt_per_K": {"300 K": 190, "600 K": 229, "900 K": 239}, "gap_of_these_bands_eV": 3.18}, "ground_state": {"method": "r²SCAN", "program": "dft", "energy_above_hull_meV_per_atom": 0, "magnetic_order": "none"}, "notes_on_the_results": {"notes": ["The holes are so heavy that they may hop rather than move in bands, which the calculation assumes.", "The bands have a gap of 3.18 eV, against a gap of 3.51 eV without spin–orbit coupling.", "Within 0.3 eV of their top, the valence bands have maxima at A (one valley) and at Γ (one valley, 0.07 eV lower). Valleys with a barrier of under 15 meV between them count as one. Where two bands cross, the interpolation can make the crossing look like a valley.", "The sums count the calculated bands' states within 1.2 eV of the band edges, with BoltzTraP2's limit on the Fermi function's argument (fd._FD_XMAX) set to 60. For the second set, our script finds the mean squared velocity at each energy in bins of 0.005 meV, on up to eight randomly shifted k-meshes.", "BoltzTraP2 interpolated the bands from 290 k-points that symmetry leaves distinct, and misses further points near the edges by about 1 meV. The crystal's lattice planes lie up to 8.9 Å apart, so each k-point near a band edge was put on a line of 20 across the zone, at right angles to those planes. As a check, the sums were repeated with lines of half as many, and with a Fourier series that is smoother from one line to the next, each time with other random shifts. That changes the given tables of Seebeck coefficients and conductivities by 3% or less, with a coefficient's size taken as at least 86 μV/K and at most 500.", "The highest power factor is sought among the dopings of 10¹⁷ to 10²¹ per cm³ that give the coefficient the carriers' own sign, and leave the Fermi level within 0.5 eV of the gap. At 300, 600 and 900 K it is still rising at one of those limits."]}, "run_times": {"this_property": ["r²SCAN+SOC single point with band energies, 2 runs (17 atoms, 75 k-points): 11 s (bands at 31 k-points) and 19 s (bands at 90 k-points) on 16 vCPUs (AMD EPYC).", "r²SCAN+SOC single point with band energies (17 atoms, 75 k-points, bands at 215 k-points): 83 s on 16 vCPUs (Intel Xeon).", "BoltzTraP2, band interpolation and Boltzmann transport, 3 runs (17 atoms, 13 bands): from 15 s (150 irreducible k-points) to 29 s (290 irreducible k-points) on 4 vCPUs (AMD EPYC), summing to 66 s.", "BoltzTraP2, band interpolation and search for valleys (17 atoms, 13 bands, 81 irreducible k-points): 2 s on 4 vCPUs (AMD EPYC).", "Together these used 35 vCPU-minutes."]}}